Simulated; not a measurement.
{"formula": "BaErAgSe3", "space_group": "Cmcm", "property": "effective masses", "method": {"name": "r²SCAN+rVV10 without spin–orbit coupling or phonons, as the bare bands' conductivity masses, averaged over each edge's carriers at 300 K", "program": "Our DFT code and BoltzTraP2 26.3.1", "known_error": "We have no test with 4f electrons in the core, and in our tests against HSE06 with spin–orbit coupling, r²SCAN's mean masses were 8% off for the electrons of 12 semiconductors and 13% off for the holes of nine, which were mostly too light."}, "notes": ["A carrier's mass is the harmonic mean over directions.", "The distance to the next band is the least at one k-point, among the states within 0.1 eV of the edge.", "Real 4f levels, which are left out, can lie within the gap, and then take the place of a band edge.", "Coordinates of k are in the reciprocal axes of the conventional cell.", "The remaining notes are on the crystal's structure and ground state.", "Er is calculated as trivalent, with its 4f electrons held in the core, so their moment and levels are left out. Its PAW file is pslibrary's, regenerated with an added f projector that was set by agreement with VASP.", "r²SCAN+rVV10 puts Cu's and Ag's filled d levels too high, so such a compound's gap is typically 0.6 to 1.1 eV too narrow, and can close."], "values": {"electron_mass_mₑ": 0.64, "electron_masses_by_direction_mₑ": {"along a": 0.37, "along b": 0.97, "along c": 1.0}, "electron_density_of_states_mass_mₑ": 0.7, "effective_density_of_conduction_states_at_300_K_per_cm3": 1.5e+19, "conduction_bottom_at": "zone-boundary point k = (0, 1, 0)", "distance_to_the_next_conduction_band_eV": 0.35, "hole_mass_mₑ": 0.62, "hole_masses_by_direction_mₑ": {"along a": 0.35, "along c": 0.92, "along b": 1.1}, "hole_density_of_states_mass_mₑ": 0.68, "effective_density_of_valence_states_at_300_K_per_cm3": 1.4e+19, "valence_top_at": "Γ", "distance_to_the_next_valence_band_eV": 0.01}, "structure": {"cell": {"a": 4.225, "b": 14.076, "c": 10.598}, "sites": [["Ag", "4c", 0, 0.4678, 0.25], ["Ba", "4c", 0, 0.7507, 0.25], ["Er", "4a", 0, 0, 0], ["Se", "4c", 0, 0.0782, 0.25], ["Se", "8f", 0, 0.3641, 0.0473]], "relaxed_in": "r²SCAN+rVV10", "starting_structure": "a calculated one from the Open Quantum Materials Database"}, "ground_state": {"method": "r²SCAN+rVV10", "program": "our DFT code", "energy_above_hull_meV_per_atom": 0, "magnetic_order_without_4f_moments": "none"}, "run_times": {"this_property": ["Our DFT code, r²SCAN+rVV10 single point with band energies, 6 runs (12 atoms, 48 k-points): from 8 s (bands at 42 k-points) to 24 s (bands at 248 k-points) on 16 vCPUs (AMD EPYC), summing to 98 s.", "BoltzTraP2, band interpolation and Boltzmann transport (12 atoms, 6 bands, 500 irreducible k-points): 15 s on 4 vCPUs (AMD EPYC).", "Together these used 27 vCPU-minutes."]}}